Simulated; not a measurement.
{"formula": "Al2CrO5", "space_group": "C2/c", "property": "Bader charges", "method": {"name": "r²SCAN+U (U = 1 eV on Cr), with Bader's analysis of the density", "program": "our DFT code", "known_error": "In our tests on over 100 crystals, our DFT code's and VASP's mean charges of an element differed by 0.01 e in the median, and by about 0.3 e at most, in perchlorates, where our DFT code's match a calculation with all the electrons."}, "notes": ["Sites are numbered by element in the order of the structure's list, and are given only where an element's atoms differ by 0.05 e or more.", "A Bader charge is not an oxidation state: in a salt it's usually smaller, and in an alloy it also counts how the atoms share the space.", "Our own script averages the atoms' charges, and gives any maximum of the density on a bond between two like atoms of a non-metal or metalloid to those atoms.", "The remaining notes are on the crystal's structure and ground state.", "r²SCAN+U can choose the wrong magnetic order, or give one to a crystal that really has none."], "caution": "The crystal's structure or ground state is in some doubt; see the notes after the results.", "values": {"mean_charges_e": {"Al": 2.59, "Cr": 2.1, "O": -1.46}, "charges_of_unlike_sites_e": {"O1": -1.36, "O2": -1.55, "O3": -1.41}, "mean_basin_volumes_Å3": {"Al": 3.2, "Cr": 6.8, "O": 11.9}}, "structure": {"cell": {"a": 9.45, "b": 4.896, "c": 6.751, "beta": 111.66}, "sites": [["Al", "8f", 0.1286, 0.4882, 0.2156], ["Cr", "4a", 0, 0, 0], ["O", "4e", 0, 0.8012, 0.25], ["O", "8f", 0.0843, 0.3472, 0.4467], ["O", "8f", 0.1882, 0.1505, 0.1543]], "relaxed_in": "r²SCAN+U (U = 1 eV on Cr)", "starting_structure": "a calculated one from the Alexandria database"}, "ground_state": {"method": "r²SCAN+U", "program": "our DFT code", "energy_above_hull_meV_per_atom": 50, "magnetic_order": "ferromagnetic", "kind_of_order_is_decided_in_this_method": false}, "notes_on_the_results": {"notes": ["The remaining notes are on the crystal's structure and ground state.", "The magnetic order is undecided, since the lowest states are too close to rank with confidence.", "The gap depends on the order: in r²SCAN+U and on the same k-points, another state, with opposed spins and no net moment, has a gap that is 0.25 eV wider.", "In our tests on oxides of tetravalent or pentavalent Cr, so narrow a gap in r²SCAN with a U was typically a quarter of HSE06's. So it may be several times too narrow, though the only one that we could set against measurement was too wide."]}, "run_times": {"this_property": ["Our DFT code, r²SCAN+U single point with Bader charges (16 atoms, 288 k-points, spin-polarised): 28 s on 16 vCPUs (AMD EPYC)."]}}